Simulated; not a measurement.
{"material": "amorphous Si₆₂B₃₁Al₇ oxynitride with 62% N", "nominal_atomic_percent": {"Al": 2.94, "B": 13.02, "N": 35.97, "O": 22.04, "Si": 26.03}, "how_its_cells_were_made": "The learned potential PET-MAD-S 1.6 cooled 6 melts of about 100 atoms (starting temperature 3900 to 4300 K) at 110 to 120 K/ps, with its pressure corrected to DFT's, to 45% of their starting temperature, and then to 300 K in a few ps. VASP, in r²SCAN+rVV10 without spin, then relaxed each glass's atoms and volume at 0 K. Springs kept the hot anions from pairing. So fast a quench leaves more disorder than a real glass has, and the composition may really crystallise or unmix.", "caution": "Some of these results are doubtful; see the notes after them.", "cell": "Number 2 of 6. One cell's values scatter about the glass's.", "atoms_in_the_cell": {"Al": 3, "B": 13, "N": 36, "O": 22, "Si": 26}, "structure": {"method": "A learned potential's quench, last relaxed in r²SCAN+rVV10 by our DFT code.", "cubic_cell_side_angstrom": 10.354, "positions_angstrom": {"Al": [[5.42, 4.19, 1.48], [9.31, 6.84, 2.21], [3.92, 9.99, 5.98]], "B": [[4.83, 6.12, 3.55], [0.06, 8.72, 0.15], [2.95, 2.62, 2.11], [2.44, 9.19, 0.55], [3.21, 7.31, 9.35], [4.2, 8.25, 2.16], [7.32, 8.73, 7.11], [6.85, 3.52, 5.19], [8.94, 4.79, 5.6], [1.24, 1.87, 3.49], [8.89, 6.65, 7.15], [9.58, 7.99, 8.24], [7.56, 2.82, 1.23]], "N": [[0.13, 7.46, 0.77], [1.29, 8.16, 3.33], [5.53, 8.32, 1.61], [8.6, 8.01, 7.18], [1.02, 9.87, 0.75], [2.41, 5.69, 6.8], [3.9, 7.17, 3.05], [8.46, 2.72, 2.13], [10.17, 9.83, 5.25], [9.74, 1.16, 6.96], [10.19, 6.62, 7.93], [2.19, 5.21, 4.1], [8.9, 3.56, 8.38], [2.67, 2.27, 3.49], [6.86, 8.91, 8.64], [4.81, 0.86, 5.0], [0.01, 2.02, 9.68], [4.19, 9.81, 7.76], [7.77, 1.05, 9.14], [3.71, 3.32, 5.99], [6.48, 3.01, 0.41], [5.83, 5.56, 2.74], [2.69, 8.62, 9.67], [4.54, 7.21, 8.8], [8.19, 5.59, 6.52], [4.66, 5.84, 5.03], [6.0, 8.0, 6.59], [2.36, 6.18, 9.52], [3.14, 9.23, 1.78], [0.0, 4.92, 5.6], [0.24, 2.81, 3.85], [4.28, 4.5, 8.39], [8.21, 3.85, 4.8], [6.47, 3.59, 6.61], [8.0, 1.21, 4.47], [9.57, 8.97, 9.33]], "O": [[2.48, 0.91, 9.37], [0.75, 7.46, 5.63], [6.81, 5.37, 8.69], [3.6, 8.38, 5.43], [1.0, 0.55, 3.18], [2.07, 5.97, 1.66], [5.25, 2.08, 8.4], [5.52, 0.44, 0.16], [1.47, 3.85, 8.47], [10.12, 5.43, 2.92], [6.1, 0.45, 2.71], [1.95, 2.18, 1.21], [2.35, 0.84, 5.77], [3.97, 3.35, 1.68], [1.47, 9.71, 7.53], [7.45, 9.95, 6.37], [7.82, 6.7, 1.31], [5.42, 5.71, 0.38], [0.17, 4.81, 0.12], [6.07, 2.91, 4.19], [7.74, 9.66, 0.85], [9.06, 7.85, 3.66]], "Si": [[0.05, 3.73, 9.29], [5.32, 8.59, 8.11], [2.62, 4.98, 8.33], [1.11, 6.14, 0.37], [7.99, 9.72, 9.57], [1.58, 9.57, 2.48], [5.29, 5.7, 9.07], [1.29, 1.24, 0.08], [6.26, 6.72, 1.54], [8.73, 0.33, 5.73], [4.92, 3.28, 7.32], [3.48, 1.96, 4.95], [2.25, 6.66, 3.11], [6.26, 1.24, 4.14], [0.0, 8.31, 4.49], [6.21, 1.68, 9.66], [7.63, 4.45, 7.62], [0.77, 6.16, 6.55], [0.79, 0.28, 6.4], [0.56, 4.56, 4.03], [8.83, 2.61, 3.74], [3.22, 4.95, 5.47], [9.13, 1.82, 8.46], [4.8, 7.37, 5.7], [6.22, 9.91, 1.37], [2.74, 9.9, 8.54]]}}, "density": {"method": "The volume that VASP's r²SCAN+rVV10 gave after the learned potential's quench.", "known_error": "It was 4% from the measured density (root mean square) in 45 oxide glasses and dense films.", "g_per_cm3": 2.7}, "thermal_conductivity": {"method": "Calculated by the harmonic theory of Allen and Feldman, in r²SCAN+rVV10 without spin, by our plane-wave PAW DFT code. That relaxed the cell's atoms again at its volume, to 0.003 eV/Å, and found its force constants by perturbation theory, at 500 eV and Γ. They were interpolated to 4×4×4 wavevectors, with the long-ranged forces of the Born charges. A mode's diffusivity sums its couplings to the others by the heat flux, and we gave that sum's delta function a Gaussian's standard deviation of 1.9 meV, which is four spacings of the lower half of the modes. The modes have Bose–Einstein statistics, and the structure is frozen at every temperature. Anharmonicity, the long free paths of sound waves, any electrons' heat and a film's interfaces are left out.", "known_error": "It usually reads low, and it failed its check on films. For about 55 bulk oxide glasses at room temperature, it gave a median 0.8 of the measured value, and 0.65 to 1.1 for eight in ten. About a quarter of those were measured as diffusivities, which we multiplied by our own heat capacities. For 19 oxide and nitride films the median was 0.8 too, but that range was 0.5 to 1.6, and it predicted the changes between one laboratory's films no better than assuming none. In–Zn and In–Ga–Zn oxides read 0.45 to 0.75, and no oxide of Hf or Zr could be checked. Other temperatures are nearly unchecked, and the cold values can be much lower still, as Si₃N₄'s was at 100 K.", "cautions": ["Some of these results are doubtful; see the notes after them."], "at_300_k_w_per_m_k": 1.13, "along_x_y_and_z_at_300_k_w_per_m_k": [1.17, 1.13, 1.09], "by_temperature_w_per_m_k": {"100 K": 0.428, "150 K": 0.675, "200 K": 0.868, "250 K": 1.02, "300 K": 1.13, "400 K": 1.29, "500 K": 1.39, "600 K": 1.45}, "notes_on_the_results": {"cautions": ["In this cell, halving or doubling the Gaussian changes the value at 100 K by 12%."]}}, "dielectric_response": {"method": "Perturbation theory in r²SCAN+rVV10 by our DFT code, on a shifted 2×2×2 mesh, with the ions' part from the harmonic modes at Γ. One soft mode can dominate that part in a cell.", "known_error": "These weren't themselves checked against measurements. In 356 oxide cells both constants were a median 2% above those of a method in VASP, whose static constant erred by about 25% against measured oxides. That one was 1.6 to 1.8 times too high for five of nine films with much La or Zr, and only 0.4 to 0.6 of the four highest measured constants, those of Nb₂O₅, SrTa₂O₆, LaLuO₃ and a bismuth borate.", "electronic_dielectric_constant": 3.32, "static_dielectric_constant": 6.33, "mean_born_charges_e": {"Al": 2.87, "B": 2.02, "N": -2.18, "O": -1.9, "Si": 3.28}}, "notes_on_the_results": {"caution": ["In this cell, as last relaxed in r²SCAN+rVV10 by our DFT code, boron has only two neighbours within 2 Å at 1 of 13 sites. The learned potential's fast quench often leaves such atoms, which a real glass needn't have. In r²SCAN+rVV10, cells with them typically have a harmonic mode at 1,800 to 2,100 cm⁻¹, which cells without them lack."]}, "run_times": ["r²SCAN+rVV10 relaxation, perturbation theory with a field and Allen–Feldman sums in our DFT code (100 atoms): 372 s on 16 vCPUs (AMD EPYC)."]}